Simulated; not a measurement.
{"formula": "Sc2ON", "space_group": "C2/c", "property": "orbital make-up of the electronic states", "method": {"name": "r²SCAN, with Löwdin's projections of the states", "program": "our DFT code", "known_error": "In our tests on 61 crystals, our DFT code and VASP agreed within 0.05 eV on a centre and 1 point on a share nine times in ten, but another choice of orbitals often changes a share by 10 to 60% of itself, and typically moves a centre by 0.1 eV, or by 0.3 for an early metal's d and 0.7 for a metal's p."}, "notes": ["Our DFT code projects the states on free atoms' orbitals, made orthogonal by Löwdin's method, and our own script averages over energy, so counts and shares are approximate.", "A shell's centre is the mean energy of the middle 80% of its filled states, over all its element's atoms, and its marks are the means around their 10% and 90% points. Its count includes its share of the bonds, so a formally empty shell has one too.", "What a shell has below the lowest energy that is counted, as in the 2s bands of N, O and F, is left out, so its count can be short.", "Energies are from the Fermi level, and states are counted down to −12 eV. A shell may have gaps between its marks, so its centre is a mean and needn't be a level. Weight in a distant band can pull a mark far out, and the centre too.", "Densities of states are of both spins, and are converged to about 5%, except beside narrow peaks and in dips. Those at the Fermi level are averaged over about 0.1 eV, so beside a steep edge they take in its tail.", "The rest of the states lies in shells that aren't named, such as most elements' outer s, or in no orbital, as between the atoms. Most metals' empty p shells aren't projected on, so their neighbours' counts and shares take in part of that weight.", "The d shell of Sc is wide enough to take in part of the neighbours' states, so its weight in the filled states and at the Fermi level can be too high."], "structure": {"cell": {"a": 6.32, "b": 12.624, "c": 5.473, "beta": 125.14}, "sites": [["Sc", "8f", 0.2375, 0.0625, 0.2398], ["Sc", "8f", 0.2446, 0.1876, 0.7394], ["O", "4e", 0, 0.4378, 0.25], ["O", "4e", 0, 0.6872, 0.25], ["N", "4e", 0, 0.188, 0.25], ["N", "4e", 0, 0.9371, 0.25]], "relaxed_in": "r²SCAN", "starting_structure": "a calculated one from the Alexandria database"}, "values": {"filled_shells": {"Sc 3d": {"electrons_per_atom": 1.5, "centre_eV": -4.26, "lower_mark_eV": -7.3, "upper_mark_eV": -0.4}, "O 2p": {"electrons_per_atom": 5.0, "centre_eV": -6.86, "lower_mark_eV": -7.7, "upper_mark_eV": -5.6}, "N 2p": {"electrons_per_atom": 4.2, "centre_eV": -4.72, "lower_mark_eV": -5.9, "upper_mark_eV": -4.0}}, "states_at_the_fermi_level_per_eV_per_atom": 0.25, "mean_states_per_eV_per_atom_in_ranges_from_the_fermi_level": {"−1.5 to 0 eV": 0.16, "−0.3 to 0 eV": 0.24, "0 to 0.3 eV": 0.27, "0 to 1.5 eV": 0.39}, "shares_at_the_fermi_level_percent": {"Sc 3d": 89, "O 2p": 5, "N 2p": 5, "the rest": 2}, "states_at_the_fermi_level_per_eV_per_atom_of_its_element": {"Sc 3d": 0.44, "O 2p": 0.047, "N 2p": 0.046}}, "ground_state": {"method": "r²SCAN", "program": "our DFT code", "energy_above_hull_meV_per_atom": 0, "magnetic_order": "none"}, "notes_on_the_results": {"notes": ["Within 1.5 eV of the Fermi level the density of states, per eV and atom and averaged over about 0.1 eV, is highest (0.50) at the upper end of that range. Within 1.5 eV of the Fermi level it is lowest (0.064) at the lower end of that range."]}, "run_times": {"this_property": ["Our DFT code, r²SCAN single point with density of states (16 atoms, 8×8×8 k-mesh, 14×14×14 k-mesh for the density of states): 49 s on 16 vCPUs (AMD EPYC)."]}}